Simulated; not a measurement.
{"formula": "Ba2Pd5Ge4", "space_group": "Cmce", "property": "relaxed structure and formation energy", "method": {"name": "r²SCAN", "program": "dft", "known_error": "On alloys and other crystals with few anions or none in our tests, it missed measured formation enthalpies by 0.05 eV per atom and volumes by 1.5% on average. Its competing phases and elements may have used one too. Put on one zero, their energies agreed within 0.13 meV per atom in nine of ten, but about one magnetic run in fifty ended in another state."}, "notes": ["A learned potential took the relaxation's first steps, and DFT finished it. No distortion of lower symmetry was looked for, except any that an order of spins or orbitals brings, so the crystal may be unstable against one.", "The hull is built from a list of measured and predicted phases of these elements, in the same method. Most of those were relaxed by a learned potential and then loosely by DFT, which in a few left the potential's cell as it was.", "In our tests the cohesive energies of 22 transition metals missed by 0.4 eV per atom on average, and a compound carries its elements' errors in proportion.", "The states at the Fermi level are averaged over about 0.1 eV.", "A label such as Pd1 counts that element's sites, in the structure's order."], "caution": "Some of these results are doubtful; see the notes after them.", "values": {"formation_energy_eV_per_atom": -0.709, "energy_above_hull_meV_per_atom": 0, "cohesive_energy_eV_per_atom": 4.35, "band_gap_eV": 0.0, "states_at_fermi_level_per_eV_per_atom": 0.37, "unenhanced_sommerfeld_coefficient_mJ_per_K2_per_mol_of_atoms": 0.88, "density_g_per_cm3": 7.84, "volume_Å3_per_atom": 21.14, "magnetic_order": "none", "dimensions_of_bonding": 3, "is_polar": false, "nearest_neighbours_Å": {"Pd–Ge": 2.48, "Ba–Pd": 3.27}, "neighbours": {"Ba": "10 Pd at 3.27 to 4.02 Å, 8 Ge at 3.39 to 3.81 Å and 3 Ba (1 at 4.09 and 2 at 4.24 Å)", "Pd1": "4 Ge at 2.60 Å, 4 Pd at 3.16 Å and 4 Ba (2 at 3.41 and 2 at 3.76 Å)", "Pd2": "4 Ge (2 at 2.48 and 2 at 2.55 Å), 5 Pd (1 at 2.89, 2 at 3.03 and 2 at 3.16 Å) and 2 Ba at 3.49 Å", "Pd3": "4 Ge (2 at 2.51 and 2 at 2.56 Å), 3 Pd (1 at 2.89 and 2 at 3.02 Å) and 4 Ba (2 at 3.27 and 2 at 3.73 Å)", "Ge": "5 Pd at 2.48 to 2.60 Å, 3 Ge (1 at 2.87, 1 at 3.59 and 1 at 3.76 Å) and 4 Ba at 3.39 to 3.81 Å"}, "lowest_mixture_of_other_formulas": [{"formula": "BaPd2Ge2", "space_group": "Cmcm", "share_of_atoms": 0.455, "formation_energy_eV_per_atom": -0.717, "structure_is_from": "Alexandria"}, {"formula": "BaPd5Ge3", "space_group": "Cmcm", "share_of_atoms": 0.409, "formation_energy_eV_per_atom": -0.649, "structure_is_from": "Alexandria"}, {"formula": "BaPdGe", "space_group": "P2_13", "share_of_atoms": 0.136, "formation_energy_eV_per_atom": -0.822, "structure_is_by_analogy": true}], "energy_above_that_mixture_meV_per_atom": -6}, "measured": ["Measured at 173 K: a = 10.930 Å, b = 14.164 Å and c = 5.881 Å (Saparov et al., Dalton Transactions, 2012; COD 7029960). The relaxed volume is 2.2% larger. In the measured cell, the relaxed fractional coordinates put every atom within 0.02 Å of its measured place.", "Measured: volume 20.69 Å³/atom (173 K, diffraction)."], "structure": {"cell": {"a": 11.092, "b": 14.227, "c": 5.894}, "sites": [["Ba", "8f", 0, 0.1431, 0.4642], ["Pd", "4a", 0, 0, 0], ["Pd", "8e", 0.25, 0.0241, 0.25], ["Pd", "8e", 0.25, 0.2269, 0.25], ["Ge", "16g", 0.1695, 0.1238, 0.9403]], "relaxed_in": "r²SCAN", "before_relaxation": {"source": "a measured one from the Crystallography Open Database", "space_group": "Cmce", "cell": {"a": 10.93, "b": 14.164, "c": 5.881}, "sites": [["Ba", "8f", 0, 0.1424, 0.4644], ["Pd", "4a", 0, 0, 0], ["Pd", "8e", 0.25, 0.0237, 0.25], ["Pd", "8e", 0.25, 0.2271, 0.25], ["Ge", "16g", 0.1688, 0.1243, 0.941]]}}, "notes_on_the_results": {"notes": ["The formation energy is relative to bcc Ba, fcc Pd (ferromagnetic in r²SCAN, unlike the real metal; the moments lower it by about 10 meV per atom) and diamond Ge.", "Learned potentials relaxed some other structures of this formula and put them higher, and DFT didn't calculate them, so one may still be lower. The nearest is in space group C2/m, and is estimated to lie about 40 meV per atom higher.", "The relaxed crystal is itself among the listed phases, one from the Materials Project, and the Materials Project or the COD lists a sample in its space group.", "No lower state came from starting with parallel spins."]}, "run_times": {"relaxation_and_ground_state": ["The learned potential PET-MAD, first guess at the structure, which DFT may not use (22 atoms): 13 s on 4 vCPUs (Intel Xeon).", "r²SCAN single point, 2 runs (22 atoms): 30 s (80 k-points, light settings) and 56 s (24 k-points, spin-polarised) on 4 vCPUs (AMD EPYC).", "r²SCAN single point, 3 runs (22 atoms): from 21 s (80 k-points, spin-polarised, light settings) to 30 s (216 k-points) on 16 vCPUs (AMD EPYC), summing to 73 s.", "r²SCAN relaxation (22 atoms, 96 k-points, 6 steps): 26 s on 16 vCPUs (AMD EPYC).", "r²SCAN single point with band energies (22 atoms, 120 k-points, bands at 88 k-points): 37 s on 16 vCPUs (AMD EPYC).", "Together these used 43 vCPU-minutes."]}}